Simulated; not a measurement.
{"title": "Diffusion of B through Ti₂AlC, as an interstitial", "series": ["B in conducting carbides, between the sites", "Light impurities in Ti₂AlC, between the sites"], "method": "Plane-wave PAW DFT in VASP 6.6.1, in a neutral periodic cell of the ideal crystal, of fixed size, with no spin–orbit coupling. The supercells have no spin, though PBEsol tested the guest's main structures for a moment. The learned potentials PET-OMat-S 1.0 and PET-MAD-S 1.6 proposed structures and shaped the optimiser's steps, and give none of the values. r²SCAN relaxed them with quicker settings: a coarse 2×2×2 k-mesh, a smearing of 0.2 eV, a cutoff of 400 eV, and softer PAW datasets, some with fewer semicore shells. Those also gave the guest's force constants, by central differences with the host held still. Its final energies are single points at 500 eV, with the recommended or harder datasets, on a 5×5×4 mesh in the coarse mesh's density (Harris's energy), extrapolated from a smearing of 0.1 eV to none. For those each structure was given any symmetry that it had within 0.1 Å, and stretched to those datasets' lattice, which was relaxed at 800 eV. r²SCAN+rVV10, PBEsol and RPBE gave single points at those structures on the coarse mesh, stretched to each one's own lattice (for r²SCAN+rVV10 only to first order, by the pressure), and take r²SCAN's correction for the mesh and its force constants. Each relaxed its own gases and elements.", "search": "Between them the potentials found 18 forms and tried 62 paths. r²SCAN's runs on those that could matter numbered 15 for single points, 1 for relaxations and 4 for searches for saddles. Each new saddle that converged was followed down to its ends. Twenty random cases were searched again, harder and from another seed but with the same potentials. They gave no path that was over 0.02 eV (1%) lower. The guest may push out a host atom that stays near, but the crystal has no other defect. In a real film, grain boundaries are often much faster than the lattice.", "definitions": "A migration barrier is the highest saddle of the lowest path found on which the guest can travel without end in those directions, over its lowest form. Directions are on the conventional cell's three axes. The diffusivity is a lone interstitial's, from harmonic transition-state theory for each hop found, summed over the crystal's network of them. It counts only the guest's own vibrations, and leaves out the host's, tunnelling, recrossing, expansion, melting and changes of phase. The theory fails where a barrier is under a few kT, and an error of 0.1 eV is 0.75 decades at 400 °C. The activation energy and D₀ are those of the tangent to ln D against 1/kT. The permeability is the interstitials' steady flux times a film's thickness, with 1 bar of each named gas on one side and no guest on the other. It assumes a dilute solution, surfaces in equilibrium with the gases, and that no compound of the guest forms, so under a reactive gas it's only a coefficient, to be scaled down to the guest's real activity. A relaxation volume is the defect's swelling of the crystal at a fixed shape: the rise in the cell's pressure times its volume, over the bulk modulus for an even scaling of the perfect crystal. A free crystal's can differ much where the crystal is anisotropic or its atoms shift under pressure, and a small one even in sign. The strain energy is roughly what the even swelling would release, and hasn't been taken off.", "known_errors": "The main method was set against measurements of B, C, N or O in compounds: 1 of its activation energies was off by 8% (0.17 eV too high). That had too few cases for a verdict. Any other quantity here is unchecked. In tests, a still finer mesh moved barriers by up to 0.04 eV (3%) in eight cases, harder datasets at 600 eV by up to 0.01 eV (1%) in six, and a self-consistent density by as much in five. The fine mesh's own correction can be 0.2 eV (about 10%), so the path that the coarse one chose may not be quite the lowest. The cell's size wasn't tested. Relaxation volumes come from the coarse mesh, and were up to 12% off for five interstitials, and probably about 20% for copper's vacancy, though one doubtful test gave 50%. A hop that seemed to lie well under the highest had only one single point, which can miss its top.", "host": {"name": "Ti₂AlC", "structure": "layered MAX phase", "space_group": "P6_3/mmc (194)", "r²SCAN lattice constants, Å": [3.057, 3.057, 13.713], "r²SCAN bulk modulus, under a uniform stretch with no relaxation, GPa": 170, "supercell": "128 sites, about 12 Å or more from their images", "formation energy, eV per atom": {"r²SCAN": -0.82, "r²SCAN+rVV10": -0.82, "PBEsol": -0.76, "RPBE": -0.73}, "r²SCAN mean Bader charges, e": {"Ti": 1.42, "Al": -0.82, "C": -2.02}}, "traps": "In r²SCAN, the Al vacancy binds this guest by 0.89 eV. In r²SCAN, the C vacancy binds this guest by 2.05 eV. In r²SCAN, the Ti vacancy binds this guest by 0.76 eV. That vacancy isn't a plain one: when alone a host atom takes another element's site. Such traps lower the effective diffusivity, but not the steady permeation by interstitials.", "values": {"migration barrier within the (0 0 1) plane, eV": {"static": {"r²SCAN": 1.1, "r²SCAN+rVV10": 1.12, "PBEsol": 1.05, "RPBE": 0.98}, "with zero-point energies": {"r²SCAN": 1.08, "r²SCAN+rVV10": 1.11, "PBEsol": 1.03, "RPBE": 0.96}}, "migration barrier in all three dimensions, eV": {"static": {"r²SCAN": 3.07, "r²SCAN+rVV10": 3.12, "PBEsol": 2.8, "RPBE": 2.66}, "with zero-point energies": {"r²SCAN": 3.09, "r²SCAN+rVV10": 3.14, "PBEsol": 2.85, "RPBE": 2.69}}, "agreement": "r²SCAN, r²SCAN+rVV10, PBEsol and RPBE put the lowest static barrier from 0.98 to 1.12 eV, a spread of 13% of r²SCAN's value.", "diffusivity in the fastest direction": {"direction, in r²SCAN at 400 °C": "within the (0 0 1) plane", "log₁₀ D, with D in m²/s": {"100 °C": {"r²SCAN": -21.0, "r²SCAN+rVV10": -21.3, "PBEsol": -20.3, "RPBE": -19.3}, "400 °C": {"r²SCAN": -14.4, "r²SCAN+rVV10": -14.5, "PBEsol": -14.0, "RPBE": -13.4}, "800 °C": {"r²SCAN": -11.3, "r²SCAN+rVV10": -11.4, "PBEsol": -11.1, "RPBE": -10.7}}, "activation energy at 400 °C, eV": {"r²SCAN": 1.1, "r²SCAN+rVV10": 1.12, "PBEsol": 1.05, "RPBE": 0.98}, "log₁₀ D₀ at 400 °C, with D₀ in m²/s": {"r²SCAN": -6.1, "r²SCAN+rVV10": -6.1, "PBEsol": -6.1, "RPBE": -6.1}}, "diffusivity in the slowest direction": {"direction, in r²SCAN at 400 °C": "along [0 0 1]", "log₁₀ D, with D in m²/s": {"100 °C": {"r²SCAN": -47.5, "r²SCAN+rVV10": -48.3, "PBEsol": -44.0, "RPBE": -42.3}, "400 °C": {"r²SCAN": -29.0, "r²SCAN+rVV10": -29.4, "PBEsol": -27.0, "RPBE": -26.2}, "800 °C": {"r²SCAN": -20.5, "r²SCAN+rVV10": -20.7, "PBEsol": -19.2, "RPBE": -18.7}}, "activation energy at 400 °C, eV": {"r²SCAN": 3.06, "r²SCAN+rVV10": 3.12, "PBEsol": 2.81, "RPBE": 2.67}, "log₁₀ D₀ at 400 °C, with D₀ in m²/s": {"r²SCAN": -6.1, "r²SCAN+rVV10": -6.1, "PBEsol": -6.0, "RPBE": -6.1}}, "log₁₀ of the permeability in the fastest direction, in atoms m⁻¹ s⁻¹": {"under B₂H₆ and H₂": {"100 °C": {"r²SCAN": 11.1, "r²SCAN+rVV10": 12.8, "PBEsol": 12.0, "RPBE": 10.5}, "400 °C": {"r²SCAN": 18.6, "r²SCAN+rVV10": 19.6, "PBEsol": 19.1, "RPBE": 18.3}, "800 °C": {"r²SCAN": 22.3, "r²SCAN+rVV10": 22.9, "PBEsol": 22.5, "RPBE": 22.0}}}}, "the lowest form, in r²SCAN": {"form": "The guest lies 1.76 Å from the nearest site, which is one of Al.", "guest's nearest atoms' distances, Å": {"Al": [2.12, 2.12, 2.12]}, "guest's Bader charge, e": -2.58, "guest's Bader volume, Å³": 20.7, "quanta of the guest's vibrations, meV": [14, 65, 65], "relaxation volume, Å³": -3.2, "strain energy of the fixed cell, eV": 0.0, "atoms around the guest (x y z from it, Å)": "Al -1.84 -1.06 0.00; Al 1.84 -1.06 0.00; Al 0.00 2.12 0.00; Ti 0.00 -1.74 2.18; Ti -1.51 0.87 2.18; Ti 1.51 0.87 2.18; Ti 0.00 -1.74 -2.18; Ti -1.51 0.87 -2.18; Ti 1.51 0.87 -2.18; C 0.00 0.00 3.38; C 0.00 0.00 -3.38"}, "the highest saddle for travel within the (0 0 1) plane, in r²SCAN": {"on a hop in which": "the guest moves 3.06 Å", "form": "The guest lies 0.91 Å from the nearest site, which is one of Al. Site with no atom of its own within 0.7 Å: Al (0.9 Å from the guest). An atom of Al (2.1 Å from the guest) lies off the sites, or shares one.", "guest's nearest atoms' distances, Å": {"Al": [2.1, 2.34, 2.34], "Ti": [2.4, 2.4]}, "guest's Bader charge, e": -2.12, "guest's Bader volume, Å³": 20.5, "quanta of the guest's vibrations across the path, meV": [39, 68], "relaxation volume, Å³": -0.2, "strain energy of the fixed cell, eV": 0.0, "atoms around the guest (x y z from it, Å)": "Al 1.82 1.05 0.00; Al -0.73 -2.23 0.00; Al -2.29 0.48 0.00; Ti -0.76 -0.44 2.24; Ti -0.76 -0.44 -2.24; Ti 0.77 2.24 2.24; Ti 2.33 -0.46 2.24; Ti 0.77 2.24 -2.24; Ti 2.33 -0.46 -2.24; Al 2.35 -2.30 0.00; Al -0.82 3.18 0.00"}, "the highest saddle for travel in all three dimensions, in r²SCAN": {"on a hop in which": "the guest moves 3.35 Å", "form": "The guest lies 1.5 Å from the nearest site, which is one of Ti.", "guest's nearest atoms' distances, Å": {"C": [1.58], "Ti": [1.94, 2.02]}, "guest's Bader charge, e": -0.46, "guest's Bader volume, Å³": 9.7, "quanta of the guest's vibrations across the path, meV": [87, 99], "relaxation volume, Å³": 5.4, "strain energy of the fixed cell, eV": 0.01, "atoms around the guest (x y z from it, Å)": "C -1.07 0.73 0.90; Ti -1.46 -1.27 -0.22; Ti 0.52 1.94 -0.11; C 0.33 -1.80 1.02; Ti 1.96 -0.93 -0.08; Ti 0.40 -0.06 2.23; Al 0.30 -0.05 -2.28; C 1.97 0.87 1.12; Ti -2.67 1.69 -0.11; Ti -2.65 -0.08 2.19"}, "path": {"about": "These hops can be repeated without end, with any steps between forms that differ by under 0.35 Å, which are taken to have no barrier and aren't listed. Energies here are r²SCAN's with the quicker settings, which can be 0.1 eV or more off, over form A, which is the lowest. A form with no energy wasn't fully relaxed in DFT, and its shape may be a learned potential's.", "forms": {"A": {"energy, eV": 0.0, "form": "The guest lies 1.76 Å from the nearest site, which is one of Al.", "guest's nearest atoms' distances, Å": {"Al": [2.12, 2.12, 2.12]}}}, "hops": [{"from": "A", "to": "A", "in which": "the guest moves 3.06 Å", "top, eV": 1.11}]}, "run_times": ["a perfect crystal, relaxed in r²SCAN in VASP, 6 runs (1 to 12 atoms): 50 to 968 s each on 32 vCPUs (AMD EPYC, Intel Xeon).", "a perfect crystal, relaxed in PBEsol in VASP, 5 runs (1 to 12 atoms): 27 to 442 s each on 32 vCPUs (AMD EPYC, Intel Xeon).", "a perfect crystal, relaxed in RPBE in VASP, 5 runs (1 to 12 atoms): 27 to 431 s each on 32 vCPUs (AMD EPYC, Intel Xeon).", "a perfect crystal, relaxed in r²SCAN+rVV10 in VASP, 5 runs (1 to 12 atoms): 52 to 837 s each on 32 vCPUs (AMD EPYC, Intel Xeon).", "a reference gas, relaxed in r²SCAN in VASP, with its vibrations, 2 runs (2 to 8 atoms): 197 to 926 s each on 16 vCPUs (AMD EPYC).", "a reference gas, relaxed in PBEsol in VASP, with its vibrations, 2 runs (2 to 8 atoms): 195 to 347 s each on 16 vCPUs (AMD EPYC).", "a reference gas, relaxed in RPBE in VASP, with its vibrations, 2 runs (2 to 8 atoms): 90 to 338 s each on 16 vCPUs (AMD EPYC).", "a reference gas, relaxed in r²SCAN+rVV10 in VASP, with its vibrations, 2 runs (2 to 8 atoms): 550 to 2,376 s each on 16 vCPUs (AMD EPYC).", "single points in r²SCAN and r²SCAN+rVV10 in VASP, with Bader charges by critic2, and r²SCAN's levels on the fine mesh, 5 runs (128 to 129 atoms): 3,324 to 7,657 s each on 32 vCPUs (AMD EPYC, Intel Xeon).", "a PBEsol single point in VASP, on the coarse mesh, 5 runs (128 to 129 atoms): 715 to 1,274 s each on 16 vCPUs (AMD EPYC, Intel Xeon).", "a RPBE single point in VASP, on the coarse mesh, 5 runs (128 to 129 atoms): 989 to 2,101 s each on 16 vCPUs (AMD EPYC, Intel Xeon).", "a search for forms and paths with the learned potential PET-OMat-S 1.0, which only proposes structures (129 atoms): 503 s on 8 vCPUs (Intel Xeon).", "a search for forms and paths with the learned potential PET-MAD-S 1.6, which only proposes structures (129 atoms): 895 s on 8 vCPUs (Intel Xeon).", "the choice of the next runs, with any further paths from the learned potential PET-OMat-S 1.0, 4 runs: 2 to 3 s each on 4 vCPUs (AMD EPYC, Intel Xeon).", "a r²SCAN single point in VASP, to screen a proposed structure, 15 runs (129 atoms): 590 to 1,233 s each on 16 vCPUs (AMD EPYC, Intel Xeon).", "a r²SCAN relaxation in VASP, with the guest's force constants (129 atoms): 1,968 s on 32 vCPUs (AMD EPYC).", "a r²SCAN search for a saddle in VASP, with the guest's force constants and a descent to its ends, 4 runs (129 atoms): 3,544 to 9,069 s each on 32 vCPUs (AMD EPYC, Intel Xeon).", "PBEsol single points in VASP, with and without spin, 2 runs (129 atoms): 2,194 to 2,760 s each on 16 vCPUs (AMD EPYC)."]}